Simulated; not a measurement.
{"material": "PbSn₀.₂₅Ti₀.₇₅O₃/K₀.₅Ag₀.₅Ta₀.₅Sb₀.₅O₃ on SrTiO₃(001)", "family": "junctions of perovskite oxides", "design": {"substrate": "SrTiO3", "face": "001", "first": "PbSn0.25Ti0.75O3", "second": "K0.5Ag0.5Ta0.5Sb0.5O3"}, "junction": "PbSn₀.₂₅Ti₀.₇₅O₃/K₀.₅Ag₀.₅Ta₀.₅Sb₀.₅O₃ on SrTiO₃(001)", "structure": "perovskite", "substrate": "SrTiO₃", "face": "(001)", "method": {"program": "dft", "version": "0.2.0 for most permittivities and relaxations of superlattices", "settings": "PAW at 520 eV. Each layer is relaxed in r²SCAN as a strained bulk crystal. Its band edges are those of a dielectric-dependent hybrid, which is PBE0 with its share of exact exchange set once to the inverse of the layer's electronic permittivity in r²SCAN. r²SCAN adds the shifts from a finer k-mesh and from spin–orbit coupling. The potentials at the atoms of an r²SCAN superlattice line up the two layers, whose middles are held while the interfaces relax, and the barriers are the mean of its two interfaces'."}, "check_against_measurements": {"summary": "The barrier for holes was compared with five measured junctions (Schafranek et al., 2011; Treske et al., 2015; Baniecki et al., 2017; Kim et al., 2019; Hoffmann et al., 2026), which are too few for a verdict. Two of the five are photoemission values that their authors think 0.3 and 0.4 eV too small, and two more junctions were left out since laboratories disagree. Its mean error was 0.58 eV in a value, more than the measured values' mean size of 0.34 eV, and 0.43 eV in a change between two junctions, which beats predicting no change (0.73 eV) only through one of the five. Two barriers calculated as 1.1 eV were measured as 0.16 and 0.30 eV, and one calculated as −0.54 eV as 0.15 eV. HSE06, which hadn't been chosen beforehand, did better on the same five, with 0.37 eV in a value and 0.16 eV in a change. The barrier for electrons did worse than predicting no change, with a mean error of 1.2 eV on six junctions, whose values were derived from valence offsets and gaps, or from tunnelling fits that their authors call underestimates (Kim et al., 2017 and 2019; Cho et al., 2021). Alloys and the gaps are unchecked.", "properties": {"barrier for holes": {"bar": "missed, with too few cases, an error in a change of 0.43 eV, against a bar of 0.35 and 0.73 for predicting no change, and an error in a value of 0.58 eV, against a bar of 0.17", "least_change_taken_as_resolved": "0.75 eV"}}, "failed": {"barrier for electrons": "an error in a change of 0.83 eV, against a bar of 0.13 and 0.27 for predicting no change"}}, "warnings": "An alloy is one small ordered cell, the interfaces are undoped, and the atoms don't vibrate. Whether a layer could be grown, or would relax its strain, separate or take another structure, is untested. Each bulk layer keeps a centre of inversion, so a ferroelectric is calculated unpolarised. The superlattice's free planes can polarise. In five junctions with a titanate, barring their moves in the plane changed the r²SCAN line-up by up to 0.05 eV. Relaxed in the DFT code's r²SCAN, eleven alloys' lattice constants lay from 0.1% below to 0.8% above the interpolated ones, so an alloy's strains can be out by that much. Two B cations in equal amounts are in rock-salt order, whose gap may be far from a random alloy's. The layers share an AO plane at one interface and a BO₂ plane at the other, and the barriers are the mean of the two. Those planes leave no charge even where the cations' valences differ, so any electron gas is left out.", "definitions": "The barrier for electrons is the second layer's conduction edge less the first's, and that for holes is the first's valence edge less the second's. Of the four methods, the last is the result, and the only one that the check against measurements speaks of. The substrate only sets the lattice in the plane. Strain is positive under tension, against a lattice that in an alloy is interpolated linearly between calculated ones.", "barriers_from_the_first_layer_into_the_second_eV": {"r²SCAN": {"electrons": 0.889, "holes": 0.303}, "HSE06": {"electrons": 0.795, "holes": 0.777}, "dielectric-dependent hybrid": {"electrons": 1.049, "holes": 1.068}, "that hybrid with spin–orbit coupling": {"electrons": 1.066, "holes": 1.016}}, "calculated_alignment": "straddling (type I)", "layers": [{"material": "PbSn₀.₂₅Ti₀.₇₅O₃", "is_an_ordered_model_of_an_alloy": true, "strains_along_the_cell_vectors_in_the_plane_percent": [-1.59, -1.59], "principal_strains_in_the_plane_percent": [-1.59, -1.59], "strain_along_the_growth_percent": 1.73, "mean_bonds_A": {"Sn–O": 2.045, "Ti–O": 1.967}, "mean_B_O_B_angles_degrees": {"in the plane": 166.3, "across the plane": 177.2}, "electronic_permittivity_r2scan": 6.96, "share_of_exact_exchange": 0.144, "orbitals_of_the_edges_r2scan": {"valence": {"O 2p": 0.721, "Pb 6s": 0.272}, "conduction": {"Ti 3d": 0.999}}, "gap_eV": {"r²SCAN": 1.844, "HSE06": 2.658, "dielectric-dependent hybrid": 2.567, "that hybrid with spin–orbit coupling": 2.545}, "structure_before_relaxing_A": {"symbols": ["O", "O", "O", "O", "O", "O", "O", "O", "O", "O", "O", "O", "Sn", "Ti", "Ti", "Ti", "Pb", "Pb", "Pb", "Pb"], "cell": [[5.524, 0.0, 0.0], [0.0, 5.524, 0.0], [0.0, 0.0, 8.01449]], "positions": [[1.2429, 1.5191, -0.200362], [4.0049, 1.2429, 0.200362], [1.5191, 4.2811, -0.200362], [4.2811, 4.0049, 0.200362], [0.276201, 0.0, 2.003623], [2.485799, 2.762, 2.003623], [1.2429, 1.5191, 4.207607], [4.0049, 1.2429, 3.806883], [1.5191, 4.2811, 4.207607], [4.2811, 4.0049, 3.806883], [-0.276201, 0.0, 6.010868], [3.038201, 2.762, 6.010868], [0.0, 0.0, 0.0], [2.762, 2.762, 0.0], [0.0, 0.0, 4.007245], [2.762, 2.762, 4.007245], [2.762, 0.0, 2.003623], [0.0, 2.762, 2.003623], [2.762, 0.0, 6.010868], [0.0, 2.762, 6.010868]]}, "structure_after_relaxing_A": {"symbols": ["O", "O", "O", "O", "O", "O", "O", "O", "O", "O", "O", "O", "Sn", "Ti", "Ti", "Ti", "Pb", "Pb", "Pb", "Pb"], "cell": [[5.524, 0.0, 0.0], [0.0, 5.524, 0.0], [0.002376, -0.01228, 8.075536]], "positions": [[1.173241, 1.648307, 8.051993], [3.863513, 1.17117, 0.033345], [1.662863, 4.34055, 8.042191], [4.353134, 3.863413, 0.023543], [0.051398, -0.014457, 2.069927], [2.716664, 2.770537, 2.031168], [1.467087, 1.291171, 4.059481], [4.227836, 1.459694, 4.004623], [1.29854, 4.052026, 4.070913], [4.059289, 4.220549, 4.016055], [5.474978, 0.002177, 6.005609], [2.809712, 2.741183, 6.044368], [0.0, -0.0, 0.0], [2.762, 2.762, 0.0], [0.001188, -0.00614, 4.037768], [2.763188, 2.75586, 4.037768], [2.754534, -0.010751, 2.071488], [0.013928, 2.759021, 2.070846], [2.771842, -0.001529, 6.004048], [-0.011552, 2.752699, 6.00469]]}}, {"material": "K₀.₅Ag₀.₅Ta₀.₅Sb₀.₅O₃", "is_an_ordered_model_of_an_alloy": true, "strains_along_the_cell_vectors_in_the_plane_percent": [-1.02, -1.02], "principal_strains_in_the_plane_percent": [-1.02, -1.02], "strain_along_the_growth_percent": 0.61, "mean_bonds_A": {"Ta–O": 1.975, "Sb–O": 1.97}, "mean_B_O_B_angles_degrees": {"in the plane": 169.0, "across the plane": 169.9}, "electronic_permittivity_r2scan": 4.54, "share_of_exact_exchange": 0.22, "orbitals_of_the_edges_r2scan": {"valence": {"O 2p": 0.44, "Ag 4d": 0.557}, "conduction": {"O 2s": 0.188, "O 2p": 0.133, "Ta 6s": 0.008, "Ta 5d": 0.321, "Sb 5s": 0.348}}, "gap_eV": {"r²SCAN": 3.036, "HSE06": 4.231, "dielectric-dependent hybrid": 4.683, "that hybrid with spin–orbit coupling": 4.626}, "structure_before_relaxing_A": {"symbols": ["O", "O", "O", "O", "O", "O", "O", "O", "O", "O", "O", "O", "Ta", "Sb", "Sb", "Ta", "K", "Ag", "K", "Ag"], "cell": [[5.524, 0.0, 0.0], [0.0, 5.524, 0.0], [0.0, 0.0, 7.941767]], "positions": [[1.2429, 1.5191, -0.198537], [4.0049, 1.2429, 0.198537], [1.5191, 4.2811, -0.198537], [4.2811, 4.0049, 0.198537], [0.27621, 0.0, 1.985442], [2.48579, 2.762, 1.985442], [1.2429, 1.5191, 4.169421], [4.0049, 1.2429, 3.772346], [1.5191, 4.2811, 4.169421], [4.2811, 4.0049, 3.772346], [-0.27621, 0.0, 5.956325], [3.03821, 2.762, 5.956325], [0.0, 0.0, 0.0], [2.762, 2.762, 0.0], [0.0, 0.0, 3.970883], [2.762, 2.762, 3.970883], [2.762, 0.0, 1.985442], [0.0, 2.762, 1.985442], [2.762, 0.0, 5.956325], [0.0, 2.762, 5.956325]]}, "structure_after_relaxing_A": {"symbols": ["O", "O", "O", "O", "O", "O", "O", "O", "O", "O", "O", "O", "Ta", "Sb", "Sb", "Ta", "K", "Ag", "K", "Ag"], "cell": [[5.524, 0.0, 0.0], [0.0, 5.524, 0.0], [-0.001499, -0.001832, 7.941393]], "positions": [[1.279939, 1.485463, 7.762777], [4.03833, 1.279298, -0.000771], [1.484171, 4.24287, 7.942165], [4.242562, 4.036705, 0.178616], [0.090615, 0.148603, 1.986704], [2.612212, 2.670805, 1.984056], [1.273935, 1.47967, 4.149385], [4.040501, 1.275368, 3.969472], [1.482, 4.2468, 3.971922], [4.248567, 4.042498, 3.792009], [5.431887, -0.150436, 5.95469], [2.91029, 2.851362, 5.957338], [-0.0, 0.0, -0.0], [2.762, 2.762, -0.0], [-0.000749, -0.000916, 3.970697], [2.761251, 2.761084, 3.970697], [2.778563, -0.017467, 1.985366], [0.011977, 2.749068, 1.98535], [2.743938, 0.015634, 5.956027], [-0.013476, 2.773099, 5.956044]]}}], "superlattice": {"thicknesses_A": {"K₀.₅Ag₀.₅Ta₀.₅Sb₀.₅O₃": 21.8, "PbSn₀.₂₅Ti₀.₇₅O₃": 26.2}, "atoms_held": [1, 3, 6, 8, 11, 14, 17, 20, 23, 26, 29, 31, 34, 36, 39, 42, 45, 48, 51, 53, 56, 59, 63, 66, 70, 73, 76, 79, 82, 85, 89, 92, 95, 98, 102, 105, 108, 111, 115, 118], "structure_before_relaxing_A": {"symbols": ["O", "O", "O", "O", "O", "O", "O", "O", "O", "O", "O", "O", "O", "O", "O", "O", "O", "O", "O", "O", "O", "O", "O", "O", "O", "O", "O", "O", "O", "O", "O", "O", "O", "Ta", "Ta", "Ta", "Sb", "Sb", "Sb", "Sb", "Sb", "Ta", "Ta", "Ta", "K", "K", "K", "Ag", "Ag", "Ag", "K", "K", "Ag", "Ag", "Ag", "O", "O", "O", "O", "O", "O", "O", "O", "O", "O", "O", "O", "O", "O", "O", "O", "O", "O", "O", "O", "O", "O", "O", "O", "O", "O", "O", "O", "O", "O", "O", "O", "O", "O", "O", "O", "O", "O", "O", "Sn", "Sn", "Sn", "Ti", "Ti", "Ti", "Ti", "Ti", "Ti", "Ti", "Ti", "Ti", "Ti", "Pb", "Pb", "Pb", "Pb", "Pb", "Pb", "Pb", "Pb", "Pb", "Pb", "Pb", "Pb", "Pb"], "cell": [[5.524, 0.0, 0.0], [0.0, 5.524, 0.0], [0.0036, -0.044948, 48.084323]], "positions": [[1.285038, 1.442347, 47.905706], [1.279939, 1.485463, 7.762777], [1.27844, 1.483631, 15.70417], [4.036831, 1.277466, 7.940622], [4.035332, 1.275634, 15.882015], [1.48567, 4.244702, 0.000772], [1.484171, 4.24287, 7.942165], [1.482672, 4.241038, 15.883558], [4.241063, 4.034873, 8.120009], [4.239564, 4.033041, 16.061402], [0.090615, 0.148603, 1.986704], [0.089116, 0.146771, 9.928097], [0.087617, 0.144939, 17.86949], [2.612212, 2.670805, 1.984056], [2.610713, 2.668973, 9.925449], [2.609214, 2.667141, 17.866842], [1.273935, 1.47967, 4.149385], [1.272436, 1.477838, 12.090778], [1.270937, 1.476006, 20.032171], [4.040501, 1.275368, 3.969472], [4.039002, 1.273536, 11.910865], [4.037503, 1.271704, 19.852258], [1.482, 4.2468, 3.971922], [1.480501, 4.244968, 11.913315], [1.479002, 4.243136, 19.854708], [4.248567, 4.042498, 3.792009], [4.247068, 4.040666, 11.733402], [4.245569, 4.038834, 19.674795], [5.431887, 5.373564, 5.95469], [5.430388, 5.371732, 13.896083], [2.91029, 2.851362, 5.957338], [2.908791, 2.84953, 13.898731], [2.907292, 2.847698, 21.840124], [-0.0, 0.0, -0.0], [5.522501, -0.001832, 7.941393], [5.521002, -0.003664, 15.882786], [2.760501, 2.760168, 7.941393], [2.759002, 2.758336, 15.882786], [5.523251, -0.000916, 3.970697], [5.521752, -0.002748, 11.91209], [5.520253, -0.00458, 19.853483], [2.761251, 2.761084, 3.970697], [2.759752, 2.759252, 11.91209], [2.758253, 2.75742, 19.853483], [2.778563, 5.506533, 1.985366], [2.777064, 5.504701, 9.926759], [2.775565, 5.502869, 17.868152], [0.011977, 2.749068, 1.98535], [0.010478, 2.747236, 9.926743], [0.008979, 2.745404, 17.868136], [2.743938, 0.015634, 5.956027], [2.742439, 0.013802, 13.89742], [5.510524, 2.773099, 5.956044], [5.509025, 2.771267, 13.897437], [5.507526, 2.769435, 21.83883], [1.167337, 1.652479, 23.834172], [1.169713, 1.640199, 31.909708], [1.172089, 1.627919, 39.985244], [3.859985, 1.163062, 23.89106], [3.862361, 1.150782, 31.966596], [3.864737, 1.138502, 40.042132], [3.863513, 1.17117, 0.033345], [1.656959, 4.344722, 23.82437], [1.659335, 4.332442, 31.899906], [1.661711, 4.320162, 39.975442], [4.349606, 3.855305, 23.881258], [4.351982, 3.843025, 31.956794], [4.354358, 3.830745, 40.03233], [4.353134, 3.863413, 0.023543], [0.04787, -0.022565, 25.927642], [0.050246, 5.489155, 34.003178], [0.052622, 5.476875, 42.078714], [2.713136, 2.762429, 25.888883], [2.715512, 2.750149, 33.964419], [2.717888, 2.737869, 42.039955], [1.463559, 1.283063, 27.917196], [1.465935, 1.270783, 35.992732], [1.468311, 1.258503, 44.068268], [4.224308, 1.451586, 27.862338], [4.226684, 1.439306, 35.937874], [4.22906, 1.427026, 44.01341], [1.295012, 4.043918, 27.928628], [1.297388, 4.031638, 36.004164], [1.299764, 4.019358, 44.0797], [4.055761, 4.212441, 27.87377], [4.058137, 4.200161, 35.949306], [4.060513, 4.187881, 44.024842], [5.469074, 0.006349, 21.787788], [5.47145, -0.005931, 29.863324], [5.473826, -0.018211, 37.93886], [5.476202, -0.030491, 46.014396], [2.806184, 2.733075, 29.902083], [2.80856, 2.720795, 37.977619], [2.810936, 2.708515, 46.053155], [5.520472, -0.008108, 23.857715], [5.522848, -0.020388, 31.933251], [5.525224, -0.032668, 40.008787], [2.758472, 2.753892, 23.857715], [2.760848, 2.741612, 31.933251], [2.763224, 2.729332, 40.008787], [2.762, 2.762, 0.0], [5.52166, -0.014248, 27.895483], [5.524036, -0.026528, 35.971019], [5.526412, -0.038808, 44.046555], [2.75966, 2.747752, 27.895483], [2.762036, 2.735472, 35.971019], [2.764412, 2.723192, 44.046555], [2.751006, -0.018859, 25.929203], [2.753382, -0.031139, 34.004739], [2.755758, 5.480581, 42.080275], [0.0104, 2.750913, 25.928561], [0.012776, 2.738633, 34.004097], [0.015152, 2.726353, 42.079633], [2.765938, 0.002643, 21.786227], [2.768314, -0.009637, 29.861763], [2.77069, -0.021917, 37.937299], [2.773066, -0.034197, 46.012835], [5.50892, 2.744591, 29.862405], [5.511296, 2.732311, 37.937941], [5.513672, 2.720031, 46.013477]]}, "structure_after_relaxing_A": {"symbols": ["O", "O", "O", "O", "O", "O", "O", "O", "O", "O", "O", "O", "O", "O", "O", "O", "O", "O", "O", "O", "O", "O", "O", "O", "O", "O", "O", "O", "O", "O", "O", "O", "O", "Ta", "Ta", "Ta", "Sb", "Sb", "Sb", "Sb", "Sb", "Ta", "Ta", "Ta", "K", "K", "K", "Ag", "Ag", "Ag", "K", "K", "Ag", "Ag", "Ag", "O", "O", "O", "O", "O", "O", "O", "O", "O", "O", "O", "O", "O", "O", "O", "O", "O", "O", "O", "O", "O", "O", "O", "O", "O", "O", "O", "O", "O", "O", "O", "O", "O", "O", "O", "O", "O", "O", "O", "Sn", "Sn", "Sn", "Ti", "Ti", "Ti", "Ti", "Ti", "Ti", "Ti", "Ti", "Ti", "Ti", "Pb", "Pb", "Pb", "Pb", "Pb", "Pb", "Pb", "Pb", "Pb", "Pb", "Pb", "Pb", "Pb"], "cell": [[5.524, 0.0, 0.0], [0.0, 5.524, 0.0], [0.0036, -0.044948, 48.084323]], "positions": [[1.401373, 1.324656, 47.93553], [1.279939, 1.485463, 7.762777], [1.276347, 1.481901, 15.679191], [4.036831, 1.277466, 7.940622], [4.03563, 1.279063, 15.875625], [1.439207, 4.143723, -0.075194], [1.484171, 4.24287, 7.942165], [1.475193, 4.241447, 15.875941], [4.241063, 4.034873, 8.120009], [4.234098, 4.03927, 16.063307], [0.070678, 0.102471, 1.988469], [0.089116, 0.146771, 9.928097], [0.098602, 0.177623, 17.863073], [2.655221, 2.703105, 1.971147], [2.610713, 2.668973, 9.925449], [2.57171, 2.652527, 17.858409], [1.258476, 1.491658, 4.112384], [1.272436, 1.477838, 12.090778], [1.22589, 1.509793, 20.078998], [4.02614, 1.258349, 3.951757], [4.039002, 1.273536, 11.910865], [3.972032, 1.204667, 19.863238], [1.494424, 4.258076, 3.959024], [1.480501, 4.244968, 11.913315], [1.534275, 4.301975, 19.863563], [4.264629, 4.025009, 3.796964], [4.247068, 4.040666, 11.733402], [4.292409, 3.983273, 19.589263], [5.435194, 5.37908, 5.952645], [5.430388, 5.371732, 13.896083], [2.904526, 2.845236, 5.957333], [2.908791, 2.84953, 13.898731], [2.923916, 2.894648, 21.817398], [-0.018893, 0.040558, 0.029609], [5.522501, -0.001832, 7.941393], [5.519421, -0.000599, 15.871142], [2.760501, 2.760168, 7.941393], [2.754473, 2.758158, 15.886109], [5.520478, -0.004627, 3.976939], [5.521752, -0.002748, 11.91209], [5.516917, -0.008708, 19.827874], [2.762653, 2.762288, 3.958923], [2.759752, 2.759252, 11.91209], [2.764732, 2.759507, 19.872291], [2.771416, 5.517243, 1.932982], [2.777064, 5.504701, 9.926759], [2.777508, 5.497401, 17.844801], [0.004037, 2.770005, 1.911734], [0.010478, 2.747236, 9.926743], [0.0228, 2.742722, 17.850513], [2.741417, 0.017079, 5.952956], [2.742439, 0.013802, 13.89742], [5.508823, 2.768679, 5.952936], [5.509025, 2.771267, 13.897437], [5.495822, 2.769646, 21.938802], [1.187264, 1.642999, 23.697508], [1.169713, 1.640199, 31.909708], [1.195373, 1.600514, 39.990875], [3.878438, 1.196874, 23.89038], [3.862361, 1.150782, 31.966596], [3.864448, 1.123101, 40.026534], [4.095663, 1.31694, -0.063604], [1.630909, 4.347956, 23.894417], [1.659335, 4.332442, 31.899906], [1.653144, 4.301501, 39.980621], [4.256348, 3.951423, 24.055937], [4.351982, 3.843025, 31.956794], [4.367663, 3.815424, 40.033237], [4.223329, 4.033127, 0.034995], [0.08538, 0.139911, 25.931325], [0.050246, 5.489155, 34.003178], [0.04772, 5.410599, 42.087216], [2.642369, 2.735967, 25.883987], [2.715512, 2.750149, 33.964419], [2.780704, 2.649677, 42.038665], [1.396006, 1.404944, 27.975364], [1.465935, 1.270783, 35.992732], [1.42131, 1.258693, 44.103805], [4.187835, 1.467134, 27.878333], [4.226684, 1.439306, 35.937874], [4.152858, 1.270874, 44.043526], [1.360595, 4.1596, 27.909115], [1.297388, 4.031638, 36.004164], [1.377526, 4.044136, 44.086082], [4.099557, 4.221382, 27.831414], [4.058137, 4.200161, 35.949306], [4.192989, 4.023682, 44.033523], [5.324295, -0.234545, 21.789161], [5.459664, 0.044653, 29.864264], [5.473826, -0.018211, 37.93886], [5.494983, -0.136531, 46.072083], [2.801031, 2.816507, 29.903517], [2.80856, 2.720795, 37.977619], [2.859457, 2.66134, 46.026268], [5.522719, -0.004308, 23.851644], [5.522848, -0.020388, 31.933251], [5.52072, -0.029661, 40.009756], [2.774151, 2.749557, 23.903989], [2.760848, 2.741612, 31.933251], [2.742948, 2.741876, 40.014817], [2.721343, 2.809874, 0.073068], [5.536788, -0.089261, 27.88796], [5.524036, -0.026528, 35.971019], [5.502726, 0.033473, 44.050885], [2.778899, 2.653255, 27.91577], [2.762036, 2.735472, 35.971019], [2.723798, 2.820566, 44.088189], [2.785115, -0.15023, 25.921525], [2.753382, -0.031139, 34.004739], [2.731179, 5.653144, 42.072904], [0.071956, 2.652014, 25.924786], [0.012776, 2.738633, 34.004097], [-0.096977, 2.840453, 42.085759], [2.760527, -0.018972, 21.979993], [2.783261, -0.136848, 29.86812], [2.77069, -0.021917, 37.937299], [2.705159, 0.159146, 46.023843], [5.545024, 2.647415, 29.862701], [5.511296, 2.732311, 37.937941], [5.406745, 2.858871, 46.031335]]}}, "run_times": ["r²SCAN relaxation of a strained layer in the DFT code, 4 runs (20 atoms): 37 to 93 s each on 16 vCPUs (AMD EPYC, Intel Xeon).", "r²SCAN bands and permittivity of a strained layer in the DFT code, 2 runs (20 atoms): 102 to 174 s each on 16 vCPUs (AMD EPYC, Intel Xeon).", "r²SCAN, HSE06, dielectric-dependent hybrid and spin–orbit levels of a strained layer in the DFT code, 2 runs (20 atoms): 146 to 189 s each on 16 vCPUs (AMD EPYC).", "r²SCAN relaxation of the superlattice (120 atoms): 431 s on 16 vCPUs (AMD EPYC)."]}